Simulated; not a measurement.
{"material": "Fd-3m NdPt₂(100) on Pm-3m Po(100)", "family": "joints between two conductors", "design": {"substrate": "Po", "film": "NdPt2", "fit": 1}, "method": "One abrupt interface between two stoichiometric slabs in vacuum, at 0 K, with the film strained to the substrate. Indices are on the axes of each space group's standard setting. Each crystal was relaxed beforehand in r²SCAN+rVV10 in VASP. The learned potential PET-MAD ranked its faces and endings, and with D3 chose the arrangement, and but for magnetic metals and some other magnets set the film's thinning and inner displacements and each slab's far face, which DFT holds as they are. r²SCAN+rVV10 in our DFT code (PAW, 480 eV, dipole correction) relaxed up to 6 Å on each side of the interface, and the same atoms of each slab alone, for up to three pairs of endings. The values are those of the pair with the highest work of separation less the cost of its two cuts, which is the potential's less what the bare slabs gain in DFT.", "check_against_measurements": {"summary": "The works were compared with published values for 30 pairs. The 6 pairs of solid elements, whose values rest on estimated surface energies, were 0.27 J/m² off (root mean square), but the 24 of a metal on a carbide, nitride or boride, mostly measured as liquid drops and then raised by 28% (the median by which the solid metals' calculated surface energies exceed their liquids' measured surface tensions), were 1.3 J/m² too high on average, and their differences hardly beat predicting none (1.15 against 1.26 J/m²). The work functions of 41 faces, nearly all of elements, were 0.31 eV off, and 0.11 eV too low on average. Works between other compounds, and the distance, are unchecked. About a fifth of the library was added after this comparison: most of its magnets, ordered alloys and semimetals, every crystal of over 24 atoms, and those with Pr, Nd or a noble gas.", "properties": {"work of separation": {"bar": "missed, with an error in a change of 1.18 J/m², against a bar of 0.45 and 1.44 for predicting no change", "least_change_taken_as_resolved": "1.45 J/m²"}, "contact potential": {"bar": "missed, with an error in a change of 0.41 eV, against a bar of 0.30 and 0.82 for predicting no change", "least_change_taken_as_resolved": "0.45 eV"}}}, "warnings": ["The 4f electrons of Nd are held in the core, as for a trivalent atom, by pslibrary's PAW files with an added f projector that was set by agreement with VASP.", "Nothing tests how far the two crystals would react in time, or whether this interface could be grown. Other faces, endings or oxygen contents can give very different values."], "caution": "Some of these results are doubtful; see the notes after them.", "substrate": {"formula": "Po", "space_group": "Pm-3m", "lattice_lengths_A": [3.315, 3.315, 3.315], "face": "(100)", "cells_in_the_ending": 1, "outer_planes_before_relaxing": "Po, Po at 3.3 Å", "bare_work_function_eV": 4.65}, "film": {"formula": "NdPt2", "space_group": "Fd-3m", "lattice_lengths_A": [7.74, 7.74, 7.74], "face": "(100)", "cells_in_the_ending": 1, "outer_planes_before_relaxing": "Nd, Pt₂ at 1.0 Å, Nd at 1.9 Å, Pt₂ at 2.9 Å", "on_the_relaxed_bare_face": "each element's outermost atom lies at a depth of 0.0 Å for Nd and 2.3 Å for Pt", "note": "The lattice lengths are the unstrained crystal's, and the bare levels the strained film's.", "bare_work_function_eV": 2.44}, "fit": "2 cells of NdPt₂(100) on 5 of Po(100), with [010] along [012], in 54.9 Å² and 56 atoms; the film is strained by −4.2% and −4.2% in the plane and +5.5% along its normal", "values": {"work_of_separation_J_per_m2": 2.24, "shortest_distance_across_A": 2.67, "contact_potential_eV": -2.21}, "standard_errors": {}, "definitions": {"work_of_separation_J_per_m2": "The energy to part the interface into two relaxed slabs, with the film still strained.", "shortest_distance_across_A": "The shortest distance between an atom of the substrate and one of the film.", "contact_potential_eV": "The film's work function less the substrate's, on the bare faces that join."}, "search": ["the learned potential PET-MAD, with D3's dispersion, relaxed 30 placings of 3 pairs of endings, and has a work of separation of 2.27 J/m² for this one", "NdPt₂ ends, before relaxing and in one cell of its face, in Nd, Pt₂ at 1.0 Å, Nd at 1.9 Å, Pt₂ at 2.9 Å", "the potential has no spin, and was given La in place of Nd"], "other_endings": ["in the same DFT with NdPt₂ ending in Pt, Nd at 1.0 Å, Pt₂ at 1.9 Å, Nd at 2.9 Å (the cut goes through a plane of Pt₂, and leaves it partly filled, with Pt), which ranks 0.13 J/m² behind: contact potential −1.33 eV and work of separation 2.16 J/m², with a bare work function of 3.32 eV for NdPt₂ and Pt–Po nearest across (its joined cell's furthest atom, of Po, moved 2.38 Å; less sure, for a rearranged joined cell, a rearranged bare slab, the start of a reaction or of mixing and a slab that may have changed form)", "in the same DFT with NdPt₂ ending in Pt₂, Nd at 1.0 Å, Pt₂ at 1.9 Å, Nd at 2.9 Å, which ranks 0.47 J/m² behind: contact potential −0.34 eV and work of separation 1.78 J/m², with a bare work function of 4.31 eV for NdPt₂ and Pt–Po nearest across (its joined cell's furthest atom, of Po, moved 1.79 Å; less sure, for a rearranged joined cell)"], "bonding": "shortest distance across 2.67 Å (Pt–Po, the film's atom first); contacts within 1.17 times their covalent radii and 0.7 Å of both atoms' shortest: Pt–Po 5.5 per nm² at 2.67–3.17 Å, Nd–Po 12.7 per nm² at 3.16–3.59 Å", "structure": {"cell_A": [[3.315, 6.63, 0.0], [-6.63, 3.315, 0.0], [0.0, 0.0, 38.4]], "symbols": "Po Po Po Po Po Po Po Po Po Po Po Po Po Po Po Po Po Po Po Po Pt Pt Nd Pt Pt Nd Pt Pt Nd Pt Pt Nd Pt Pt Nd Pt Pt Nd Pt Pt Nd Pt Pt Nd Pt Pt Nd Pt Pt Nd Pt Pt Nd Pt Pt Nd", "substrate_atoms": 20, "positions_from_the_learned_potential_A": [[-3.33, 3.28, 7.04], [-3.31, 3.3, 10.48], [-3.32, 3.32, 13.57], [-0.28, 7.54, 18.99], [-3.33, 6.59, 7.04], [-3.31, 6.61, 10.48], [-3.32, 6.64, 13.63], [-4.22, 4.66, 17.27], [-3.33, 9.91, 7.04], [-3.31, 9.93, 10.48], [-3.31, 9.94, 13.62], [-2.55, 8.2, 16.32], [-0.01, 3.28, 7.04], [0.0, 3.3, 10.48], [-0.04, 3.34, 13.6], [-0.39, 1.29, 18.44], [-0.01, 6.59, 7.04], [0.0, 6.61, 10.48], [-0.0, 6.63, 13.53], [-0.68, 4.9, 16.65], [-0.77, 1.13, 31.36], [-1.61, 3.65, 31.35], [0.46, 5.7, 31.21], [0.08, 2.8, 29.37], [-4.1, 6.94, 29.36], [-2.02, 4.87, 28.59], [0.89, 4.45, 27.33], [-4.91, 5.27, 27.35], [-1.18, 2.38, 26.39], [1.7, 6.11, 25.3], [-0.73, 5.27, 25.33], [1.33, 3.0, 24.09], [-0.84, 1.16, 23.24], [-1.55, 3.7, 23.27], [0.6, 5.78, 22.07], [-0.16, 3.05, 21.01], [-4.17, 6.63, 21.31], [-2.1, 4.7, 19.74], [-2.43, 6.1, 31.36], [-3.27, 8.62, 31.35], [-4.51, 4.04, 31.21], [-1.58, 7.77, 29.37], [-2.44, 1.96, 29.36], [2.96, 6.52, 28.59], [-4.09, 2.79, 27.33], [0.06, 6.92, 27.35], [-2.84, 7.35, 26.39], [-3.22, 4.45, 25.39], [-5.76, 3.63, 25.33], [-0.45, 8.42, 24.11], [-2.39, 6.14, 23.41], [-3.32, 8.6, 23.25], [-5.39, 3.77, 21.11], [-1.72, 7.52, 21.26], [-2.67, 2.22, 21.3], [1.82, 4.3, 18.61]], "relaxed_positions_A": [[-3.33, 3.28, 7.04], [-3.31, 3.3, 10.48], [-3.36, 3.32, 13.66], [-0.31, 7.54, 19.05], [-3.33, 6.59, 7.04], [-3.31, 6.61, 10.48], [-3.36, 6.67, 13.76], [-4.11, 4.53, 17.46], [-3.33, 9.91, 7.04], [-3.31, 9.93, 10.48], [-3.36, 9.95, 13.68], [-2.88, 8.31, 16.42], [-0.01, 3.28, 7.04], [0.0, 3.3, 10.48], [-0.06, 3.35, 13.73], [-0.38, 1.12, 18.66], [-0.01, 6.59, 7.04], [0.0, 6.61, 10.48], [-0.04, 6.64, 13.66], [-0.79, 4.84, 16.75], [-0.72, 1.12, 31.33], [-1.56, 3.65, 31.32], [0.51, 5.7, 31.18], [0.12, 2.8, 29.34], [-4.05, 6.93, 29.33], [-1.97, 4.86, 28.56], [0.93, 4.44, 27.3], [-4.86, 5.26, 27.32], [-1.14, 2.38, 26.35], [1.66, 6.11, 25.21], [-0.75, 5.24, 25.44], [1.35, 3.05, 24.09], [-0.76, 1.18, 23.23], [-1.51, 3.72, 23.35], [0.68, 5.8, 22.02], [-0.1, 3.08, 21.13], [-4.08, 6.6, 21.38], [-2.09, 4.78, 19.9], [-2.38, 6.1, 31.33], [-3.22, 8.62, 31.32], [-4.46, 4.04, 31.18], [-1.53, 7.77, 29.34], [-2.39, 1.96, 29.33], [3.0, 6.52, 28.56], [-4.04, 2.79, 27.3], [0.11, 6.92, 27.32], [-2.79, 7.35, 26.35], [-3.24, 4.43, 25.36], [-5.78, 3.61, 25.35], [-0.39, 8.4, 24.08], [-2.34, 6.16, 23.51], [-3.28, 8.61, 23.26], [-5.26, 3.8, 21.21], [-1.65, 7.5, 21.36], [-2.61, 2.26, 21.36], [1.63, 4.1, 18.69]], "largest_force_eV_per_A": 0.029}, "notes_on_the_results": {"warnings": ["The joined cell has rearranged, moving an atom of Po in Po by 3.2 Å and an atom of Nd in NdPt₂ by 3.2 Å, and another search could end elsewhere.", "Alone, the slab of NdPt₂ has rearranged, moving an atom of Nd by 3.6 Å. Its bare levels are that slab's, and the work is measured against it."]}, "run_times": ["structure search with the learned potential PET-MAD and D3 (56 atoms): 184 s on 16 vCPUs (AMD EPYC).", "r²SCAN+rVV10 relaxation of a slab in our DFT code, 4 runs (20 to 56 atoms): 109 to 355 s each on 16 vCPUs (AMD EPYC, Intel Xeon).", "r²SCAN+rVV10 single point of a slab in our DFT code, 4 runs (20 to 56 atoms): 54 to 264 s each on 16 vCPUs (AMD EPYC, Intel Xeon).", "r²SCAN+rVV10 relaxation of a slab in our DFT code, 3 runs (36 atoms): 33 to 76 s each on 16 vCPUs (AMD EPYC).", "r²SCAN+rVV10 single point of a slab in our DFT code, 3 runs (36 atoms): 26 to 43 s each on 16 vCPUs (AMD EPYC, Intel Xeon)."]}